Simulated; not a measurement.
{"formula": "CsBiGeS4", "space_group": "P2_1/c", "property": "relaxed structure and ground state", "method": {"name": "r²SCAN+rVV10", "program": "dft", "spin_orbit_shift_from": {"band gap": "r²SCAN+rVV10+SOC", "formation energy": "r²SCAN+rVV10+SOC"}, "in_general": "The crystal is relaxed with density functional theory in a plane-wave PAW code, using r²SCAN+rVV10, with spin. That is r²SCAN, a meta-GGA functional, with the nonlocal rVV10 term for dispersion forces. DFT starts from a learned potential's guess (PET-MAD or PET-OMat) where that lies near the starting structure, and from the starting structure too where the guess goes far. A few collinear magnetic orders are tried wherever a moment survives, and the relaxation keeps the starting symmetry unless such an order lowers it. All this is at 0 K, for perfectly ordered crystals, without zero-point energy, spin–orbit coupling or a Hubbard U."}, "values": {"volume_Å3_per_atom": 28.3, "density_g_per_cm3": 4.55, "formation_energy_eV_per_atom": -0.793, "cohesive_energy_eV_per_atom": 3.61, "band_gap_eV": 2.11, "least_direct_gap_eV": 2.24, "formation_energy_with_spin_orbit_eV_per_atom": -0.745, "band_gap_with_spin_orbit_eV": 1.74, "magnetic_order": "none"}, "structure": {"cell": {"a": 6.543, "b": 6.847, "c": 18.995, "beta": 111.41}, "sites": [["Cs", "4e", 0.2103, 0.2523, 0.4667], ["Bi", "4e", 0.3166, 0.7054, 0.2766], ["Ge", "4e", 0.1228, 0.2267, 0.6621], ["S", "4e", 0.1471, 0.1689, 0.7806], ["S", "4e", 0.2267, 0.7547, 0.4096], ["S", "4e", 0.3127, 0.5157, 0.1402], ["S", "4e", 0.3007, 0.008, 0.1496]], "relaxed_in": "r²SCAN+rVV10", "starting_structure": "a measured one from the Crystallography Open Database", "before_relaxation": {"space_group": "P2_1/c", "cell": {"a": 6.547, "b": 6.928, "c": 18.888, "beta": 110.17}, "sites": [["Cs", "4e", 0.2272, 0.2452, 0.4649], ["Bi", "4e", 0.3212, 0.6867, 0.2776], ["Ge", "4e", 0.1243, 0.2187, 0.6595], ["S", "4e", 0.1519, 0.1623, 0.779], ["S", "4e", 0.2212, 0.7455, 0.409], ["S", "4e", 0.2991, 0.5276, 0.1351], ["S", "4e", 0.3047, 0.0183, 0.148]]}}, "measured": ["Measured at 153 K: a = 6.547 Å, b = 6.928 Å, c = 18.888 Å and β = 110.17° (Yao et al., Inorganic Chemistry, 2002; COD 4319065). The relaxed volume is 1.5% smaller. In the measured cell, the relaxed fractional coordinates put every atom within 0.14 Å of its measured place."], "notes_on_the_results": {"notes": ["Relaxed CsBiGeS₄: space group P2_1/c, 28 atoms in the primitive cell, 28.30 Å³ per atom, 4.55 g/cm³", "Neighbours: Cs has 9 S (8 at 3.45 to 3.71 and 1 at 4.31 Å) and 2 Ge at 3.96 and 4.20 Å [1 more S at 4.59 Å]. Bi has 7 S at 2.74 to 3.18 Å. Ge has 4 S (2 at 2.20, 1 at 2.22 and 1 at 2.23 Å) [GeS₄ tetrahedron, angles 103 to 117°]. S1 has 1 Ge at 2.23 Å, 2 Bi at 2.80 and 2.95 Å and 1 Cs at 3.45 Å. S2 has 1 Ge at 2.20 Å, 1 Bi at 2.82 Å (Ge–S–Bi 88°) and 4 Cs (3 at 3.57 to 3.62 and 1 at 4.31 Å). S3 has 1 Ge at 2.20 Å, 2 Bi at 2.89 and 3.18 Å and 2 Cs at 3.62 and 3.66 Å. S4 has 1 Ge at 2.22 Å, 2 Bi at 2.74 and 3.15 Å and 2 Cs at 3.69 and 3.71 Å. The shortest Bi–Ge distance is 3.45 Å.", "Formation energy: −0.793 eV per atom, from bcc Cs (space group Im-3m), rhombohedral Bi (space group R-3m), Ge (space group Fd-3m) and orthorhombic S₈ (space group Fddd).", "Magnetism: no moments survive from a start with parallel spins.", "Band gap (r²SCAN+rVV10): 2.11 eV, indirect, from a point near k = (0.21, 0.17, 0.25) to the zone-boundary point k = (0.5, 0, −1). The least direct gap is 2.24 eV, at the zone-boundary point k = (0.5, 0, −1). Here k is in the reciprocal axes of the conventional cell.", "Band gap in r²SCAN+rVV10, with spin–orbit coupling: 1.74 eV, against 2.11 eV without it. With it the least direct gap is 1.89 eV.", "In r²SCAN+rVV10 the coupling raises the formation energy by 0.048 eV per atom, to −0.745."]}, "run_times": {"this_calculation": ["r²SCAN+rVV10 single point, 2 runs (28 atoms): 11 s (12 k-points, spin-polarised) and 11 s (60 k-points) on 16 vCPUs (AMD EPYC).", "r²SCAN+rVV10 single point (28 atoms, 12 k-points): 13 s on 4 vCPUs (AMD EPYC).", "r²SCAN+rVV10 relaxation (28 atoms, 12 k-points, 7 steps): 14 s on 16 vCPUs (AMD EPYC).", "r²SCAN+rVV10 single point with band energies, 2 runs (28 atoms, 12 k-points): 15 s (bands at 27 k-points) and 30 s (bands at 58 k-points) on 16 vCPUs (AMD EPYC).", "r²SCAN+rVV10+SOC single point with band energies, 2 runs (28 atoms, 12 k-points): 26 s (with a search for the band edges over many further k-points) and 34 s (bands at 14 k-points) on 16 vCPUs (AMD EPYC).", "Together these used 38 vCPU-minutes."]}}